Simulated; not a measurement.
{"formula": "Mg30CoNbO32", "space_group": "P4/mmm", "property": "Bader charges", "method": {"name": "r²SCAN+U (U = 2.3 eV on Co), with Bader's analysis of the density", "program": "our DFT code", "known_error": "In our tests on over 100 crystals, our DFT code's and VASP's mean charges of an element differed by 0.01 e in the median, and by about 0.3 e at most, in perchlorates, where our DFT code's match a calculation with all the electrons."}, "notes": ["Sites are numbered by element in the order of the structure's list, and are given only where an element's atoms differ by 0.05 e or more.", "A Bader charge is not an oxidation state: in a salt it's usually smaller, and in an alloy it also counts how the atoms share the space.", "Our own script averages the atoms' charges, and gives any maximum of the density on a bond between two like atoms of a non-metal or metalloid to those atoms.", "The remaining notes are on the crystal's structure and ground state.", "r²SCAN+U can choose the wrong magnetic order, or give one to a crystal that really has none."], "caution": "The crystal's structure or ground state is in some doubt; see the notes after the results.", "structure": {"cell": {"a": 8.445, "c": 8.468}, "sites": [["Mg", "1a", 0, 0, 0], ["Mg", "1c", 0.5, 0.5, 0], ["Mg", "2e", 0, 0.5, 0.5], ["Mg", "2f", 0, 0.5, 0], ["Mg", "4j", 0.2485, 0.2485, 0], ["Mg", "4k", 0.2413, 0.2413, 0.5], ["Mg", "8s", 0.2469, 0, 0.2514], ["Mg", "8t", 0.2463, 0.5, 0.246], ["Co", "1b", 0, 0, 0.5], ["Nb", "1d", 0.5, 0.5, 0.5], ["O", "2g", 0, 0, 0.2381], ["O", "2h", 0.5, 0.5, 0.2408], ["O", "4i", 0, 0.5, 0.2485], ["O", "4l", 0.2518, 0, 0], ["O", "4m", 0.2629, 0, 0.5], ["O", "4n", 0.2497, 0.5, 0], ["O", "4o", 0.2496, 0.5, 0.5], ["O", "8r", 0.2505, 0.2505, 0.2511]], "relaxed_in": "r²SCAN+U (U = 2.3 eV on Co)", "starting_structure": "a calculated one from the Materials Project"}, "values": {"mean_charges_e": {"Mg": 1.74, "Co": 0.69, "Nb": 1.92, "O": -1.72}, "charges_of_unlike_sites_e": {"O1": -1.7, "O2": -1.67, "O3": -1.74, "O4": -1.74, "O5": -1.7, "O6": -1.74, "O7": -1.64, "O8": -1.74}, "mean_basin_volumes_Å3": {"Mg": 4.5, "Co": 10.9, "Nb": 11.7, "O": 14.0}}, "ground_state": {"method": "r²SCAN+U", "program": "our DFT code", "energy_above_hull_meV_per_atom": 69, "magnetic_order": "ferrimagnetic"}, "notes_on_the_results": {"notes": ["The remaining notes are on the crystal's structure and ground state.", "The lowest calculated mixture of competing phases rests on the fitted energy of Co, with which that metal's compounds are usually off by 0.1 eV for each of its atoms, and seldom by over 0.3. Alloys and other metal-rich compounds of Co are left out in r²SCAN+U, and one of them might lower the mixture.", "The crystal has moments on Nb, which has no U, and in our tests on such compounds the gap in r²SCAN+U was typically a third of HSE06's."]}, "run_times": {"this_property": ["Our DFT code, r²SCAN+U single point with Bader charges (64 atoms, 150 k-points, spin-polarised): 2.5 min on 16 vCPUs (Intel Xeon)."]}}